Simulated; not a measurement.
{"formula": "CuS", "space_group": "P6_3/mmc", "property": "the optical frequencies, with the atoms that move in each", "method": {"name": "lattice dynamics at Γ, starting from the crystal as relaxed in vdW-DF3-opt2", "program": "VASP 6.6.1", "run_in": "vdW-DF3-opt2", "as_run": ["VASP calculated the vibrations at Γ from displacements in vdW-DF3-opt2, for the relaxed crystal."], "in_general": "The harmonic frequencies at the zone centre of the primitive cell are calculated in the ground state's own method and magnetic order, for a metal or an insulator. They leave out the longitudinal shift, anharmonicity and the rest of the zone, so they can't show that a crystal is stable. Against 15 or more crystals' measurements, r²SCAN's and HSE06's highest frequency was typically 2 or 3% off, more if soft. Our DFT code gives the force constants, or VASP the forces on displaced atoms, from which our own scripts take them. The scripts impose the crystal's symmetry and the acoustic sum rule, and find the modes."}, "notes": ["VASP calculated the vibrations at Γ from displacements in vdW-DF3-opt2, for the relaxed crystal."], "caution": "Some of these results are doubtful; see the notes after them.", "values": {"lowest_optical_vibration_at_Γ_in_cm⁻¹": -23, "highest_vibration_at_Γ_without_the_longitudinal_shift_in_cm⁻¹": 431}, "structure": {"cell": {"a": 3.782, "c": 16.372}, "sites": [["Cu", "2c", "1/3", "2/3", 0.25], ["Cu", "4f", "1/3", "2/3", 0.6067], ["S", "2d", "1/3", "2/3", 0.75], ["S", "4e", 0, 0, 0.0647]], "relaxed_in": "vdW-DF3-opt2", "starting_structure": "a measured one from the Crystallography Open Database"}, "notes_on_the_results": {"notes": ["Optical vibrations at Γ in cm⁻¹, each with the element that has the largest share of its kinetic energy: 23i (×2, 68% Cu), 20i (×2, 69% Cu), 16i (92% Cu), 7i (99% Cu), 24 (×2, 68% Cu), 61 (×2, 77% Cu), 62 (×2, 77% Cu), 102 (87% Cu), 112 (76% Cu), 144 (100% Cu), 192 (63% S), 207 (76% S), 242 (×2, 68% S), 242 (×2, 68% S), 259 (85% S), 263 (×2, 77% S), 264 (×2, 77% S), 271 (95% S), 355 (×2, 67% S), 355 (×2, 67% S), 428 (100% S), 431 (100% S).", "The lowest frequency is too near zero to tell whether the crystal would distort, since for such a vibration a real one under 37 cm⁻¹ can't be told from an imaginary one.", "By site, the lowest vibration's kinetic energy is 62% Cu1 and 31% S1.", "With an imaginary vibration, no element's frequency in step with its copies is given, nor the root mean square of all."], "on_the_method": {"caveats": ["The lowest frequency is too near zero to tell whether the crystal would distort, since for such a vibration a real one under 37 cm⁻¹ can't be told from an imaginary one."]}}, "run_times": {"this_calculation": ["VASP, vdW-DF3-opt2 forces in one displaced cell for Γ phonons, 12 runs (12 atoms, 507 k-points): 2.2 to 11 min each on 16 vCPUs (AMD EPYC), summing to 66 min."]}}